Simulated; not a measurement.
{"formula": "RhPTe", "space_group": "Pca2_1", "property": "refractive index and optical absorption", "method": {"name": "r²SCAN by independent particles, moved to HSE06's gap, without excitons, local fields, phonons or spin–orbit coupling", "program": "dft", "known_error": "In our tests on 54 crystals with direct gaps over 1.2 eV, it missed the refractive index measured below the gap by 3% on average, while Abbe numbers were about a quarter too high, and absorption near the edge was often only half the measured."}, "notes": ["If p, d or f levels of Te form a band edge, spin–orbit coupling mixes them, which can brighten a weak or forbidden transition, though not one that parity forbids.", "The onsets share the error of HSE06's gap. In our tests on 13 compounds of Ru, Rh or Os without moments, to which it gave under 2.3 eV, HSE06's gap was always wider than the measured one, by 0.35 eV on average.", "Coordinates of k are in the reciprocal axes of the conventional cell."], "caution": "Some of these results are doubtful; see the notes after them.", "structure": {"cell": {"a": 6.064, "b": 6.105, "c": 6.059}, "sites": [["Rh", "4a", 0.0196, 0.2226, 0], ["P", "4a", 0.1216, 0.1184, 0.3709], ["Te", "4a", 0.1162, 0.6417, 0.1094]], "relaxed_in": "r²SCAN", "starting_structure": "a calculated one from the Alexandria database"}, "values": {"refractive_index_at_long_wavelengths": 4.27, "electronic_permittivity": 18.2, "refractive_index_at_589_nm": 5.61, "refractive_index_at_589_nm_by_polarisation": {"along a": 5.77, "along b": 5.56, "along c": 5.54}, "birefringence_at_long_wavelengths": 0.182, "birefringence_at_589_nm": 0.232, "abbe_number": null, "onset_of_direct_absorption_at_1_per_μm_eV": 1.69, "onset_above_band_gap_eV": 0.62, "onset_of_direct_absorption_at_10_per_μm_eV": 1.83, "direct_absorption_at_589_nm_per_μm": 22, "efficiency_of_an_ideal_solar_cell_0.5_μm_thick_by_direct_absorption_percent": 16.0}, "ground_state": {"method": "r²SCAN", "program": "dft", "energy_above_hull_meV_per_atom": 23, "magnetic_order": "none"}, "notes_on_the_results": {"notes": ["Every transition is moved up by 0.41 eV, which makes the least direct gap 1.67 eV, as in HSE06. The band gap in HSE06 is 1.07 eV, and without phonons nothing is absorbed between the two.", "The transition across r²SCAN's least direct gap, at a point near k = (0.29, 0.4, 0), is weak: its Kane energy 2|p|²/m is 0.29 eV, as a mean over polarisations (0.07 along a, 0.80 along b and 0.00 along c). The first transition at that point whose mean Kane energy is 1 eV or more lies 1.00 eV higher.", "The polarisations' onsets lie close together: their spread, from where one reaches 1 per μm to where all do, is 0.08 eV.", "Up to 9 eV, the mean ε₂, smoothed by 0.1 eV, has peaks of 29 at 2.8 eV and 6.5 at 7.9 eV.", "Light of 589 nm lies above the direct gap, so the index there is the real part of a complex one, which we haven't tested and which can change fast with the wavelength. The mean index doesn't rise from 656 nm to 486, where it is 5.69 and 5.39, so it has no Abbe number.", "Sunlight (AM1.5G) offers 45.0 mA/cm² above the band gap of 1.07 eV, of which a film 500 nm thick on a mirror, with no reflection at its front, absorbs 22.9 by direct transitions. With only the radiative loss of a perfect absorber with that gap, a film's efficiency would be 16.0%. With so indirect a gap a real film also absorbs with a phonon's help, as silicon does, and could be far more efficient.", "Spin–orbit coupling, which is left out, narrows the least direct gap by 0.12 eV, and may move the onsets by as much.", "The remaining notes are on the crystal's structure and ground state.", "The crystal lies 23 meV per atom above another structure of this formula, one from Alexandria in space group Pbca.", "Without spin–orbit coupling, a narrow gap in r²SCAN of a compound of Sb, Te, Hg or Tl can be too wide as well as too narrow."]}, "run_times": {"this_property": ["HSE06 single point with band energies (12 atoms, 5×5×5 k-mesh, bands at 13 k-points): 58 s on 16 vCPUs (AMD EPYC).", "HSE06 single point (12 atoms, 5×5×5 k-mesh): 30 s on 16 vCPUs (AMD EPYC).", "r²SCAN single point with independent-particle optics (12 atoms, 128 k-points, 141 bands, k·p interpolation between the k-points): 73 s on 4 vCPUs (AMD EPYC).", "r²SCAN single point with independent-particle optics (12 atoms, 128 k-points, 1 k-point for the optics, 37 empty bands): 42 s on 4 vCPUs (AMD EPYC).", "Together these used 31 vCPU-minutes."]}}